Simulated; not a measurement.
{"formula": "Li2BiPuS4", "space_group": "P2/m", "property": "electric field gradients and quadrupole couplings", "method": {"name": "r²SCAN", "program": "dft", "known_error": "In our tests on 74 crystals, none a known magnet or with a U, 83 quadrupole couplings lay typically 10% from the measured ones, but small ones can be far off, and in four salts with nearly degenerate d orbitals Fe's Mössbauer splittings were mostly 1.6 to 3 times too large."}, "notes": ["The gradients are for atoms at rest. Vzz is the tensor's principal value of largest size. A coupling is the size of eQVzz/h, for the isotope's tabulated quadrupole moment Q (Stone, IAEA, INDC(NDS)-0833, 2021, and for Bi arXiv:2503.19488). A site's number counts its element's sites in the structure's order. The gradients are calculated with harder PAW data than usual, which can change the gradients at elements other than Bi by about a tenth.", "Spin–orbit coupling is left out, which can move the gradients at and beside Bi and Pu. In our tests it moved some heavy elements' by next to nothing, and Bi's in Bi₂Se₃ by over half.", "The gradients are those of the magnetic state, whose order, uneven filling of the orbitals or slight distortion can give a site a gradient or an asymmetry that the structure's symmetry forbids. Where it makes a site's atoms differ, the largest is given. An NQR line leaves out the hyperfine field of that order, which would split it.", "The remaining notes are on the crystal's structure and ground state.", "A partly filled 5f shell has several states in r²SCAN, and a calculation can end in one that is up to 0.1 eV per atom above the lowest, with another gap and another ranking of the magnetic orders.", "r²SCAN puts the filled 5f levels of plutonium too high and the empty ones too low, so the real gap may be much wider than r²SCAN's.", "The ground state's two gaps alone don't show whether spin–orbit coupling has inverted the bands.", "With spin–orbit coupling a gap in r²SCAN is usually too narrow, unless the bands are inverted, so it needn't be nearer the real one than the gap without.", "r²SCAN can choose the wrong magnetic order, or give one to a crystal that really has none."], "caution": "The crystal's structure or ground state is in some doubt; see the notes after the results.", "values": {"sites": {"Li1": {"Vzz_1e21_V_per_m2": 0.029, "asymmetry": 0.31, "isotope": "7Li", "quadrupole_coupling_size_MHz": 0.028, "highest_NQR_line_MHz": 0.014}, "Li2": {"Vzz_1e21_V_per_m2": 0.023, "asymmetry": 0.67, "isotope": "7Li", "quadrupole_coupling_size_MHz": 0.022, "highest_NQR_line_MHz": 0.012}, "Bi": {"Vzz_1e21_V_per_m2": 3.21, "asymmetry": 0.08, "Vzz_axis": "at 51° to its shortest bond (to S)", "isotope": "209Bi", "quadrupole_coupling_size_MHz": 32.8, "highest_NQR_line_MHz": 5.46}, "Pu": {"Vzz_1e21_V_per_m2": null}, "S1": {"Vzz_1e21_V_per_m2": -6.81, "asymmetry": 0.1, "isotope": "33S", "quadrupole_coupling_size_MHz": 11.4, "highest_NQR_line_MHz": 5.72}, "S2": {"Vzz_1e21_V_per_m2": 5.4, "asymmetry": 0.0, "isotope": "33S", "quadrupole_coupling_size_MHz": 9.06, "highest_NQR_line_MHz": 4.53}}}, "structure": {"cell": {"a": 6.657, "b": 4.007, "c": 6.919, "beta": 110.63}, "sites": [["Li", "1a", 0, 0, 0], ["Li", "1f", 0, 0.5, 0.5], ["Bi", "1e", 0.5, 0.5, 0], ["Pu", "1g", 0.5, 0, 0.5], ["S", "2m", 0.2416, 0, 0.7438], ["S", "2n", 0.2447, 0.5, 0.2497]], "relaxed_in": "r²SCAN", "starting_structure": "a calculated one from the Alexandria database"}, "ground_state": {"method": "r²SCAN", "program": "dft", "energy_above_hull_meV_per_atom": 7, "magnetic_order": "antiferromagnetic"}, "notes_on_the_results": {"notes": ["In 10²¹ V/m², Vzz comes out as −5.5 (asymmetry 0.33) at Pu. That isn't given as a value, since the f shell may be partly filled, and this calculation can't be relied on for which of its orbitals are filled.", "By Löwdin's projections, Bi's p orbital along the axis of Vzz holds 0.68 electrons, and the two across it 0.71 each on average. These counts move charge from anions to cations, so they compare only between sites with like neighbours, and to about 0.03 electron. In our tests an imbalance of under 0.2 electron followed the gradient poorly.", "The remaining notes are on the crystal's structure and ground state.", "The ground state's moments on plutonium are the spins alone, without the orbital moments that spin–orbit coupling brings. The real moments on plutonium, and their order, may be quite different, or they may vanish."]}, "run_times": {"this_property": ["r²SCAN single point with electric field gradients (16 atoms, 126 k-points, spin-polarised, 800 eV cutoff): 4.7 min on 16 vCPUs (Intel Xeon).", "r²SCAN single point (16 atoms, 126 k-points, spin-polarised): 28 s on 16 vCPUs (Intel Xeon).", "Together these used 83 vCPU-minutes."]}}